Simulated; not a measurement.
{"formula": "V2Ga5", "space_group": "P4/mbm", "property": "orbital make-up of the electronic states", "method": {"name": "r²SCAN, with Löwdin's projections of the states", "program": "our DFT code", "known_error": "In our tests on 61 crystals, our DFT code and VASP agreed within 0.05 eV on a centre and 1 point on a share nine times in ten, but another choice of orbitals often changes a share by 10 to 60% of itself, and typically moves a centre by 0.1 eV, or by 0.3 for an early metal's d and 0.7 for a metal's p."}, "notes": ["Our DFT code projects the states on free atoms' orbitals, made orthogonal by Löwdin's method, and our own script averages over energy, so counts and shares are approximate.", "A shell's centre is the mean energy of the middle 80% of its filled states, over all its element's atoms, and its marks are the means around their 10% and 90% points. Its count includes its share of the bonds, so a formally empty shell has one too.", "Energies are from the Fermi level, and states are counted down to −17 eV. A shell may have gaps between its marks, so its centre is a mean and needn't be a level. Weight in a distant band can pull a mark far out, and the centre too.", "Densities of states are of both spins, and are converged to about 5%, except beside narrow peaks and in dips. Those at the Fermi level are averaged over about 0.1 eV, so beside a steep edge they take in its tail.", "The rest of the states lies in shells that aren't named, such as most elements' outer s, or in no orbital, as between the atoms. Most metals' empty p shells aren't projected on, so their neighbours' counts and shares take in part of that weight."], "caution": "The crystal's structure or ground state is in some doubt; see the notes after the results.", "structure": {"cell": {"a": 8.952, "c": 2.699}, "sites": [["V", "4g", 0.1797, 0.6797, 0], ["Ga", "2c", 0, 0.5, 0.5], ["Ga", "8j", 0.06, 0.2038, 0.5]], "relaxed_in": "r²SCAN", "starting_structure": "a measured one from the Crystallography Open Database"}, "values": {"filled_shells": {"V 3d": {"electrons_per_atom": 4.0, "centre_eV": -1.93, "lower_mark_eV": -4.6, "upper_mark_eV": -0.6}, "Ga 4s": {"electrons_per_atom": 1.0, "centre_eV": -6.84, "lower_mark_eV": -10.3, "upper_mark_eV": -2.9}, "Ga 4p": {"electrons_per_atom": 2.2, "centre_eV": -3.9, "lower_mark_eV": -8.8, "upper_mark_eV": -1.0}}, "states_at_the_fermi_level_per_eV_per_atom": 0.19, "mean_states_per_eV_per_atom_in_ranges_from_the_fermi_level": {"−1.5 to 0 eV": 0.5, "−0.3 to 0 eV": 0.3, "0 to 0.3 eV": 0.2, "0 to 1.5 eV": 0.54}, "shares_at_the_fermi_level_percent": {"V 3d": 52, "Ga 4p": 41, "Ga 4s": 4, "the rest": 3}, "states_at_the_fermi_level_per_eV_per_atom_of_its_element": {"V 3d": 0.35, "Ga 4s": 0.012, "Ga 4p": 0.11}}, "ground_state": {"method": "r²SCAN", "program": "our DFT code", "energy_above_hull_meV_per_atom": 0, "magnetic_order": "antiferromagnetic"}, "notes_on_the_results": {"notes": ["Within 1.5 eV of the Fermi level the density of states, per eV and atom and averaged over about 0.1 eV, is highest (1.04) at +1.15 eV. Within 1.5 eV of the Fermi level it is lowest (0.18) at −0.05 eV.", "The remaining notes are on the crystal's structure and ground state.", "Only some starts reach its moments, and DFT often gives such a metal moments that the real one lacks, so this one's may not be real."]}, "run_times": {"this_property": ["Our DFT code, r²SCAN single point with density of states (28 atoms, 112 k-points, 768-point k-mesh for the density of states, spin-polarised): 89 s on 16 vCPUs (AMD EPYC)."]}}